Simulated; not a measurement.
{"formula": "BaAg2Bi2", "space_group": "I4/mmm", "property": "Bader charges", "method": {"name": "r²SCAN+rVV10, with Bader's analysis of the density", "program": "our DFT code", "known_error": "In our tests on over 100 crystals, our DFT code's and VASP's mean charges of an element differed by 0.01 e in the median, and by about 0.3 e at most, in perchlorates, where our DFT code's match a calculation with all the electrons."}, "notes": ["A Bader charge is not an oxidation state: in a salt it's usually smaller, and in an alloy it also counts how the atoms share the space.", "Our own script averages the atoms' charges, and gives any maximum of the density on a bond between two like atoms of a non-metal or metalloid to those atoms.", "Electrons between the atoms, as in an electride, count as an atom's unless the density has a maximum there.", "The values leave out spin–orbit coupling."], "caution": "The crystal's structure or ground state is in some doubt; see the notes after the results.", "values": {"mean_charges_e": {"Ba": 1.31, "Ag": -0.19, "Bi": -0.47}, "mean_basin_volumes_Å3": {"Ba": 29.7, "Ag": 24.2, "Bi": 34.6}}, "structure": {"cell": {"a": 4.842, "c": 12.554}, "sites": [["Ba", "2a", 0, 0, 0], ["Ag", "4d", 0, 0.5, 0.25], ["Bi", "4e", 0, 0, 0.3765]], "relaxed_in": "r²SCAN+rVV10", "starting_structure": "a calculated one from the Alexandria database"}, "ground_state": {"method": "r²SCAN+rVV10", "program": "our DFT code", "energy_above_hull_meV_per_atom": 66, "magnetic_order": "none"}, "notes_on_the_results": {"notes": ["The remaining notes are on the crystal's structure and ground state.", "Another structure of this formula, one from OQMD in space group P4/nmm, lies 47 meV per atom below the crystal."]}, "run_times": {"this_property": ["Our DFT code, r²SCAN+rVV10 single point with Bader charges (5 atoms, 576 k-points): 29 s on 4 vCPUs (Intel Xeon)."]}}